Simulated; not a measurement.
{"formula": "Ca2Cu3Ga2", "space_group": "C2/m", "property": "Bader charges", "method": {"name": "r²SCAN, with Bader's analysis of the density", "program": "our DFT code", "known_error": "In our tests on over 100 crystals, our DFT code's and VASP's mean charges of an element differed by 0.01 e in the median, and by about 0.3 e at most, in perchlorates, where our DFT code's match a calculation with all the electrons."}, "notes": ["Sites are numbered by element in the order of the structure's list, and are given only where an element's atoms differ by 0.05 e or more.", "A Bader charge is not an oxidation state: in a salt it's usually smaller, and in an alloy it also counts how the atoms share the space.", "Our own script averages the atoms' charges, and gives any maximum of the density on a bond between two like atoms of a non-metal or metalloid to those atoms.", "Electrons between the atoms, as in an electride, count as an atom's unless the density has a maximum there."], "structure": {"cell": {"a": 10.761, "b": 4.028, "c": 6.909, "beta": 117.77}, "sites": [["Ca", "4i", 0.3662, 0, 0.2432], ["Cu", "2a", 0, 0, 0], ["Cu", "4i", 0.1535, 0, 0.4194], ["Ga", "4i", 0.361, 0, 0.7894]], "relaxed_in": "r²SCAN", "starting_structure": "a calculated one from the Alexandria database"}, "values": {"mean_charges_e": {"Ca": 1.35, "Cu": -0.53, "Ga": -0.56}, "charges_of_unlike_sites_e": {"Cu1": -0.44, "Cu2": -0.57}, "mean_basin_volumes_Å3": {"Ca": 14.9, "Cu": 19.6, "Ga": 21.9}}, "ground_state": {"method": "r²SCAN", "program": "our DFT code", "energy_above_hull_meV_per_atom": 61, "magnetic_order": "none"}, "run_times": {"this_property": ["Our DFT code, r²SCAN single point with Bader charges (7 atoms, 672 k-points): 14 s on 16 vCPUs (AMD EPYC)."]}}